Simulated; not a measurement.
{"formula": "Cs3AgCr2O8", "space_group": "P-3m1", "property": "refractive index and optical absorption", "method": {"name": "r²SCAN by independent particles, moved to HSE06's gap, without excitons, local fields, phonons or spin–orbit coupling", "program": "dft", "known_error": "In our tests on 54 crystals with direct gaps over 1.2 eV, it missed the refractive index measured below the gap by 3% on average, while Abbe numbers were about a quarter too high, and absorption near the edge was often only half the measured."}, "notes": ["The chromate ion also absorbs light below this gap, by an excitation within the ion, so the gap is no edge of absorption. The onsets and the Abbe number are then too high, and the index too low.", "The onsets share the error of HSE06's gap. We have no test on chromates, and in our tests on 35 oxides of other early transition metals with wide gaps, HSE06 lay 1.0 eV above the measured edge of absorption on average.", "The remaining notes are on the crystal's structure and ground state.", "In a chromate or an alkali metal's vanadate, the gap in r²SCAN can be too wide, as four were by 15 to 23% in our tests."], "caution": "Some of these results are doubtful; see the notes after them.", "values": {"refractive_index_at_long_wavelengths": 1.94, "electronic_permittivity": 3.75, "refractive_index_at_589_nm": 2.0, "refractive_index_at_589_nm_by_polarisation": {"across c": 2.0, "along c": 1.99}, "birefringence_at_long_wavelengths": 0.003, "birefringence_at_589_nm": 0.009, "abbe_number": 20, "onset_of_direct_absorption_at_1_per_μm_eV": 4.2, "onset_above_band_gap_eV": 0.05, "onset_of_direct_absorption_at_10_per_μm_eV": 4.28, "direct_absorption_at_589_nm_per_μm": 0, "efficiency_of_an_ideal_solar_cell_0.5_μm_thick_by_direct_absorption_percent": 0.0}, "structure": {"cell": {"a": 6.144, "c": 8.115}, "sites": [["Cs", "1a", 0, 0, 0], ["Cs", "2d", "1/3", "2/3", 0.3255], ["Ag", "1b", 0, 0, 0.5], ["Cr", "2d", "1/3", "2/3", 0.7571], ["O", "2d", "1/3", "2/3", 0.9569], ["O", "6i", 0.187, 0.813, 0.6876]], "relaxed_in": "r²SCAN", "starting_structure": "a guess, made by putting other elements into a known structure and scaling its cell"}, "ground_state": {"method": "r²SCAN", "program": "dft", "energy_above_hull_meV_per_atom": 9, "magnetic_order": "none"}, "notes_on_the_results": {"notes": ["Every transition is moved up by 1.25 eV, which makes the least direct gap 4.17 eV, as in HSE06. That is also its band gap, to within 0.02 eV.", "The transition across r²SCAN's least direct gap, at M, is forbidden or nearly so: its Kane energy 2|p|²/m is under 0.01 eV. The first transition at that point whose mean Kane energy is 1 eV or more lies 1.60 eV higher.", "The polarisations' onsets lie close together: their spread, from where one reaches 1 per μm to where all do, is 0.05 eV.", "Up to 11 eV, the mean ε₂, smoothed by 0.1 eV, has 6 peaks, of which the lowest in energy and the most prominent are 2.3 at 4.4 eV, 5.2 at 4.9 eV, 7.5 at 6.1 eV and 4.2 at 9.0 eV.", "Spin–orbit coupling, which is left out, narrows the band gap by 0.06 eV, and may move the onsets by as much."]}, "run_times": {"this_property": ["HSE06 single point with band energies (14 atoms, 36 k-points, bands at 3 k-points): 27 s on 16 vCPUs (Intel Xeon).", "r²SCAN single point with independent-particle optics (14 atoms, 100 k-points, 124 bands, k·p interpolation between the k-points): 96 s on 4 vCPUs (Intel Xeon).", "r²SCAN single point with independent-particle optics (14 atoms, 100 k-points, 1 k-point for the optics, 36 empty bands): 14 s on 4 vCPUs (Intel Xeon).", "Together these used 15 vCPU-minutes."]}}